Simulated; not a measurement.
{"formula": "CuNi3O6", "space_group": "Cmmm", "property": "band gap", "method": {"name": "HSE06, without phonons or spin–orbit coupling", "program": "dft", "known_error": "In our tests HSE06 and r²SCAN disagreed on which magnets are half-metals, as on Co₂MnSi and Co₂FeSi, and we have no test of one spin's gap against measurement."}, "notes": ["HSE06 exaggerates a metal's splitting of the spins, and can make a half-metal of one that really has no such gap, or no moments.", "The calculation keeps the crystal's symmetry, so it could miss a gap that needs orbitals or charges to order, or atoms to pair.", "The remaining notes are on the crystal's structure and ground state.", "r²SCAN binds monovalent Cu in oxides too weakly against divalent Cu and the metal, by about 0.1 eV for each Cu atom in our test against measurement. So it makes Cu₂O unstable against CuO and Cu, though the real one is stable.", "r²SCAN+U can choose the wrong magnetic order, or give one to a crystal that really has none."], "caution": "The crystal's structure or ground state is in some doubt; see the notes after the results.", "structure": {"cell": {"a": 7.229, "b": 9.322, "c": 2.81}, "sites": [["Cu", "2a", 0, 0, 0], ["Ni", "2b", 0.5, 0, 0], ["Ni", "4f", 0.25, 0.25, 0.5], ["O", "4j", 0, 0.1349, 0.5], ["O", "8p", 0.1837, 0.3695, 0]], "relaxed_in": "r²SCAN+U (U = 2.4 eV on Ni)", "starting_structure": "a calculated one from the Open Quantum Materials Database"}, "values": {"band_gap_eV": 0.0, "gap_of_one_spin_eV": 1.87, "sizes_of_the_largest_moments_within_atomic_spheres_μB": {"Ni": 0.82, "Cu": 0.14}}, "ground_state": {"method": "r²SCAN+U", "program": "dft", "energy_above_hull_meV_per_atom": 146, "band_gap_eV": 0.0, "magnetic_order": "ferrimagnetic"}, "notes_on_the_results": {"notes": ["It is a half-metal in HSE06: the minority spin has a gap of 1.87 eV, with the Fermi level about 0.7 eV above the gap's lower edge.", "In r²SCAN+U it is a half-metal too.", "The remaining notes are on the crystal's structure and ground state.", "The crystal comes out as a metal with its U, which suits insulators: a U favours moments, and an order of charges or orbitals that would open a gap can be missed."]}, "run_times": {"this_property": ["HSE06 single point with band energies, 2 runs (10 atoms, 150 k-points, bands at 12 k-points, spin-polarised): 5.3 to 9.7 min each on 16 vCPUs (AMD EPYC).", "PBEsol+U single point, 2 runs (10 atoms, 45 k-points, spin-polarised): 7 to 9 s each on 4 vCPUs (AMD EPYC).", "PBEsol+U search for the lowest filling of the orbitals (10 atoms, 45 k-points, spin-polarised, light settings): 25 s on 4 vCPUs (AMD EPYC).", "Together these used 4.0 vCPU-hours."]}}